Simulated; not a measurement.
{"formula": "BaTbAgTe3", "space_group": "Cmcm", "property": "phonon spectrum", "method": {"name": "harmonic phonons by finite displacements in r²SCAN+rVV10", "program": "Our DFT code for the forces and phonopy 4.13 for the interpolation, with our own scripts for the force constants and sums", "known_error": "In our tests of r²SCAN on insulators without moments, the highest optical frequency at Γ, without any longitudinal shift, was typically 1.3% from the measured one (91 crystals) and the entropy at 298 K 1.2% (62), with nine in ten within about 6 and 4%, but one soft polar mode was 30% too low."}, "notes": ["The force constants are from frozen waves at 6 distinct wavevectors, on a superlattice that is at least 9 Å across.", "The LO–TO splitting is from Born charges and ε∞ found by perturbation theory in our DFT code with r²SCAN.", "The optical frequencies at Γ are without the shift of the longitudinal modes.", "On a superlattice under 10 Å across the displacements may be off by 5% or more, since it has few of the long waves on which they rest.", "The sums over the modes are given whether or not the crystal survives to each temperature, and leave out anharmonicity and thermal expansion.", "The sums also lack the part of the 4f electrons that are held in the core.", "An instability between the calculated wavevectors could be missed, as could a weak one to a uniform strain.", "The Debye temperature is that of a Debye spectrum with the same mean frequency, and can lie far from the usual one, which rests on the sound waves.", "The dispersion's lines are in the reciprocal axes of the conventional cell, and run from Γ up to the wave that doubles the primitive cell. A point with * is interpolated, which is least sure for the lowest branches, and can make a real mode imaginary. At ζ = 0 the longitudinal modes have their shift for that direction. On a superlattice under 10 Å across, a low mode with * can be off by half or more, as one was in our test of HfVGe.", "Wavevectors q are in the reciprocal axes of the conventional cell. After ≡ comes the shortest equivalent one.", "Our tests of these vibrations against measurement had no crystal with a partly filled 4f shell in the core.", "The values leave out spin–orbit coupling.", "The remaining notes are on the crystal's structure and ground state.", "Tb is calculated as trivalent, with its 4f electrons held in the core, so their moment and levels are left out. Its PAW file is pslibrary's, regenerated with an added f projector that was set by agreement with VASP.", "r²SCAN+rVV10 puts Cu's and Ag's filled d levels too high, so such a compound's gap is typically 0.6 to 1.1 eV too narrow, and can close.", "With spin–orbit coupling a gap in r²SCAN+rVV10 is usually too narrow, so it needn't be nearer the real one than the gap without.", "The ground state's values with spin–orbit coupling are our DFT code's without it, plus the changes that VASP finds in r²SCAN, since our DFT code can't add it with our PAW files that hold 4f electrons in the core."], "caution": "The crystal's structure or ground state is in some doubt; see the notes after the results.", "values": {"has_imaginary_modes": false, "highest_frequency_cm-1": 157, "optical_frequencies_at_gamma_cm-1": [34, 40, 42, 45, 49, 53, 54, 65, 66, 69, 75, 77, 79, 85, 93, 96, 100, 101, 101, 105, 111, 114, 122, 127, 127, 128, 132, 132, 133, 133, 138, 139, 144], "highest_longitudinal_frequency_at_gamma_cm-1": 157, "frequencies_at_zone_boundary_cm-1": {"q = (1, 0, 0) ≡ (0, 1, 0)": [16, 34, 37, 40, 41, 42, 43, 45, 48, 52, 57, 60, 69, 75, 80, 84, 85, 90, 96, 97, 100, 104, 110, 112, 117, 124, 125, 127, 128, 128, 133, 133, 134, 136, 146, 156], "q = (0, 0, 1/2)": [19, 19, 25, 25, 42, 42, 45, 45, 56, 56, 71, 71, 73, 73, 77, 77, 83, 83, 95, 95, 101, 101, 111, 111, 125, 125, 127, 127, 132, 132, 134, 134, 138, 138, 148, 148], "q = (1, 0, 1/2) ≡ (0, 1, 1/2)": [35, 35, 38, 38, 40, 40, 42, 42, 50, 50, 71, 71, 72, 72, 73, 73, 87, 87, 93, 93, 99, 99, 109, 109, 122, 122, 128, 128, 130, 130, 134, 134, 139, 139, 150, 150], "q = (1/2, 1/2, 0)": [40, 45, 46, 47, 50, 50, 54, 56, 58, 62, 65, 72, 73, 75, 79, 90, 93, 95, 103, 106, 107, 108, 110, 111, 114, 119, 124, 125, 128, 129, 132, 134, 134, 139, 141, 146], "q = (1/2, 1/2, 1/2)": [43, 43, 49, 49, 50, 50, 56, 56, 63, 63, 73, 73, 74, 74, 75, 75, 92, 92, 104, 104, 108, 108, 110, 110, 116, 116, 128, 128, 131, 131, 132, 132, 137, 137, 144, 144]}, "dispersion_cm-1": {"(ζ, 0, 0)": {"ζ = 0": [0, 0, 0, 34, 40, 42, 45, 49, 53, 54, 65, 66, 69, 75, 77, 79, 85, 93, 96, 100, 101, 105, 111, 114, 122, 127, 127, 127, 128, 132, 132, 133, 138, 139, 144, 152], "ζ = 1/2*": [43, 44, 46, 46, 49, 49, 53, 57, 57, 62, 65, 71, 72, 77, 79, 89, 93, 98, 103, 106, 107, 109, 110, 111, 114, 119, 124, 125, 128, 128, 132, 134, 135, 139, 141, 146], "ζ = 1": [16, 34, 37, 40, 41, 42, 43, 45, 48, 52, 57, 60, 69, 75, 80, 84, 85, 90, 96, 97, 100, 104, 110, 112, 117, 124, 125, 127, 128, 128, 133, 133, 134, 136, 146, 156]}, "(0, ζ, 0)": {"ζ = 0": [0, 0, 0, 34, 40, 42, 45, 49, 53, 54, 65, 67, 69, 75, 77, 79, 93, 96, 98, 100, 101, 102, 105, 111, 114, 126, 127, 127, 128, 132, 133, 133, 137, 138, 139, 157], "ζ = 1/2*": [13, 23, 31, 36, 38, 43, 44, 45, 46, 55, 58, 63, 69, 77, 78, 83, 91, 94, 97, 98, 101, 105, 105, 112, 115, 124, 126, 128, 129, 132, 133, 133, 134, 134, 143, 157], "ζ = 1": [16, 34, 37, 40, 41, 42, 43, 45, 48, 52, 57, 60, 69, 75, 80, 84, 85, 90, 96, 97, 100, 104, 110, 112, 117, 124, 125, 127, 128, 128, 133, 133, 134, 136, 146, 156]}, "(0, 0, ζ)": {"ζ = 0": [0, 0, 0, 35, 40, 42, 45, 49, 53, 54, 65, 66, 69, 75, 77, 84, 85, 93, 96, 100, 101, 101, 105, 114, 122, 124, 127, 128, 132, 132, 133, 133, 138, 139, 144, 152], "ζ = 1/4*": [9, 13, 23, 30, 34, 44, 45, 51, 53, 58, 60, 70, 71, 76, 76, 83, 84, 91, 93, 96, 100, 101, 108, 113, 123, 125, 127, 128, 132, 133, 133, 134, 137, 139, 145, 151], "ζ = 1/2": [19, 19, 25, 25, 42, 42, 45, 45, 56, 56, 71, 71, 73, 73, 77, 77, 83, 83, 95, 95, 101, 101, 111, 111, 125, 125, 127, 127, 132, 132, 134, 134, 138, 138, 148, 148]}}, "density_of_states": {"bin_width_cm-1": 10, "percent_of_modes": [0, 0, 1, 4, 12, 9, 6, 9, 6, 8, 9, 6, 11, 13, 5, 1]}, "mean_frequency_cm-1": 92, "mean_frequency_by_element_cm-1": {"Ag": 84, "Ba": 75, "Tb": 90, "Te": 100}, "debye_temperature_of_the_mean_frequency_K": 176, "widest_gap_cm-1": 0, "zero_point_energy_meV_per_atom": 17.0, "vibrational_free_energy_meV_per_atom": {"50 K": 15, "100 K": 7, "200 K": -25, "298 K": -69, "600 K": -249, "1000 K": -547}, "vibrational_entropy_J_per_K_mol_atoms": {"50 K": 9.6, "100 K": 22.3, "200 K": 38.1, "298 K": 47.8, "600 K": 65.1, "1000 K": 77.8}, "isochoric_heat_capacity_J_per_K_mol_atoms": {"50 K": 14.5, "100 K": 21.3, "200 K": 23.9, "298 K": 24.5, "600 K": 24.8, "1000 K": 24.9}, "isochoric_specific_heat_at_298_K_J_per_g_K": 0.187, "mean_on_site_force_constant_N_per_m": {"Ag": 55, "Ba": 51, "Tb": 86, "Te": 84}, "rms_displacement_along_one_axis_at_298_K_Å": {"Ag": 0.139, "Ba": 0.122, "Tb": 0.105, "Te": 0.106}, "rms_displacement_along_one_axis_at_0_K_Å": {"Ag": 0.049, "Ba": 0.043, "Tb": 0.038, "Te": 0.04}, "rms_displacement_by_axis_at_298_K_Å": {"Ag": {"a": 0.144, "b": 0.136, "c": 0.135}, "Ba": {"a": 0.1, "b": 0.122, "c": 0.141}, "Tb": {"a": 0.1, "b": 0.11, "c": 0.104}, "Te": {"a": 0.103, "b": 0.108, "c": 0.107}}}, "structure": {"cell": {"a": 4.503, "b": 14.973, "c": 11.418}, "sites": [["Ag", "4c", 0, 0.4686, 0.25], ["Ba", "4c", 0, 0.755, 0.25], ["Tb", "4a", 0, 0, 0], ["Te", "4c", 0, 0.0799, 0.25], ["Te", "8f", 0, 0.3606, 0.0515]], "relaxed_in": "r²SCAN+rVV10", "starting_structure": "a calculated one from the Open Quantum Materials Database"}, "ground_state": {"method": "r²SCAN+rVV10", "program": "our DFT code", "energy_above_hull_meV_per_atom": 0, "magnetic_order_without_4f_moments": "none"}, "notes_on_the_results": {"notes": ["The zone's boundary is listed only where a wave doubles the cell. The softest mode there has 47% of its kinetic energy on Te, 32% on Tb and 16% on Ba, and moves the atoms mostly along c. Tb moves furthest.", "The spectrum has no gap wider than 6 cm⁻¹.", "The remaining notes are on the crystal's structure and ground state.", "The ground state's band edges weren't searched for again with spin–orbit coupling, so its gap with that may be too wide."]}, "run_times": {"this_property": ["Our DFT code, r²SCAN+rVV10 single point, 57 runs: from 20 s (12 atoms, 192 k-points) to 2.2 min (24 atoms, 96 k-points) on 16 vCPUs (AMD EPYC), summing to 74 min.", "Our DFT code, r²SCAN DFPT permittivity and Born charges with their ground state (12 atoms, 81 k-points, 768-point k-mesh for the field's response in a reduced basis): 11 min on 16 vCPUs (AMD EPYC).", "phonopy, phonon spectrum and thermal properties from given force constants (12 atoms): 3 s on 4 vCPUs (AMD EPYC).", "phonopy, phonon density of states from given force constants (12 atoms): 3 s on 4 vCPUs (AMD EPYC).", "phonopy, phonon dispersion from given force constants (12 atoms): 2 s on 4 vCPUs (AMD EPYC).", "Together these used 23 vCPU-hours."]}}